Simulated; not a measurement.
{"film": "amorphous Ga–Zn oxide (Ga:Zn = 1:1)", "defect": "one added H", "method": "Plane-wave PAW DFT in VASP 6.6.1, with the potentials In_d, Ga_d_GW, Zn, O and H, at 450 eV, in a periodic amorphous cell of about 72 metal atoms, made self-consistent at the one k-point (¼, ¼, ¼). Each run begins with a rough one in PBEsol, which in a charged cell gives a BRMIX warning, as it starts from neutral atoms. Every run is a single point at a structure that r²SCAN relaxed in our DFT code, in a cell that a learned potential had quenched. A defect's structure is a minimum from a search about one site. It needn't be the lowest there, nor its charge the stable one. The cell has one defect for about 100 O, and a uniform background cancels any charge. Its O are matched to the perfect film's by the least movement, which also names any vacant site, and a distance from the defect is from the nearest of that site and its H. r²SCAN and LAK are meta-GGAs, and HSE06 is a screened hybrid. A shift is a core electron's binding energy, as XPS sees it, less its element's mean in the perfect cell. An initial-state shift has no hole, and is that of the depth of r²SCAN's 1s level, for the metals too. A shift with the hole comes from the cost in total energy of taking an electron from one atom's O 1s, In 3d, Ga 2p or Zn 2p shell and out of the cell, while the valence electrons relax, without spin, and the atoms and the other core electrons are held. That cost less the 1s level's depth is set against its mean over eight O, or two atoms of that metal, drawn at random from the perfect cell, and the difference is added to the initial-state shift. A defect's cell is aligned with the perfect one on the levels of the half of the atoms that lie furthest from the defect. The atoms described are any hydroxyl's O, the nearest metal to any H on metal and, where electrons are trapped, the nearby metal or pair of metals whose spheres gain most s electrons in r²SCAN. Beside an H, those must also match the metals that hold the electrons in our DFT code. If that leaves no O or no metal, the most changed one is added, which is that within 4 Å whose 1s level the defect moves most, up or down. In, Ga and Zn count as bonded to O within 2.65, 2.35 and 2.5 Å, and to H within 2.45, 2.2 and 2.25, and H to O within 1.3.", "film's_making": "The film is modelled by 8 cubic, periodic and stoichiometric cells of 162 atoms, with no surface and no hydrogen of their own. A learned potential cooled each from a melt, at 10 K/ps from 1,900 to 700 K, at no pressure. r²SCAN relaxed the cells to zero pressure, though a cube keeps a shear stress of about 1 GPa, and aged them: it put a vacancy (neutral, and +2) or a proton at each O, or a hydride beside each metal atom, relaxed, undid that and relaxed again, and kept any form that was over 0.04 eV lower with no O–O or metal–metal bond. A wider search can still find lower ones. A sputtered or ALD film isn't made so, and its structure may differ.", "known_errors": "An initial-state shift can have the wrong sign beside a defect: in our first 450 or so defects, r²SCAN's hole added 0.4 to 1.0 eV at a hydroxyl, and took 0.3 to 1.0 eV from a metal with trapped electrons, 0.2 ± 0.1 from a hydride's metal and 0.1 ± 0.2 from an O beside a vacancy. Beside a charged defect that was alone, with no free carriers, the shifts would be roughly 0.2 eV higher for each positive charge and lower for each negative one, which can be 100% of them, and that isn't added. The few drawn atoms leave the zero of the shifts with a hole unsure by about 0.04 eV, or 8% of a shift of 0.5 eV. In five defects' cells, a cutoff of 600 eV or four k-points moved r²SCAN's shifts by at most 0.01 eV, or 2% of their mean size. Between gases, such shifts were within about 5% of those of PySCF with all electrons, though each metal had only two or three gases. No larger cell was tried, and no second code has repeated a film.", "lab_check": "Against hydroxyls' measured O 1s shifts in eight crystalline hydroxides and oxyhydroxides, r²SCAN's were 14% (0.16 eV) off on average, mostly too small, which passes our bar of 25%. LAK's and HSE06's were 12% off. In amorphous InGaZnO₄, ZnGa₂O₄ and ZnAl₂O₄, seven separations of O 1s from a metal's line, less the same in that metal's own oxide, were 92% (0.23 eV) off in r²SCAN, which misses that bar, though the sources themselves scatter by 0.1 to 0.3 eV. The shifts of metal–metal bonds in GaSe and InSe had the right sign and were 33% too small, but are too few for a test. No shift at a vacancy or a hydride was checked.", "series": "XPS shifts: added H atoms in amorphous Ga–Zn oxide (Ga:Zn = 1:1)", "cell": {"name": "cell 4, site 82", "atoms_with_no_defect": "Ga36 Zn36 O90", "side_Å": 12.64, "film's_density_g/cm³": 5.17}, "charge": "−1", "hydrogen_is": "a hydroxyl", "atoms_within_4_Å_of_the_defect_or_described_below,_by_their_numbers_in_this_cell,_xyz_in_Å": "H 162: 0.00 0.00 0.00; O 137: -0.44 -0.74 -0.44; O 113: 0.91 0.53 1.74; O 149: 1.53 1.56 -0.90; Ga 16: 2.27 -0.60 0.98; Zn 59: -1.95 -0.42 -1.64; Zn 65: -0.82 -2.66 0.28; Zn 45: -0.32 -0.76 2.71; Ga 20: 1.98 -2.16 -0.94; O 81: -2.16 -0.48 2.21; O 82: 1.62 -1.14 -2.45; Zn 70: 0.20 2.78 -1.48; Zn 62: 2.16 2.18 0.87; Ga 32: 2.20 0.60 -2.29; O 77: -0.96 3.12 0.09; O 133: -3.26 0.54 -0.51; Ga 26: -3.16 -0.84 0.75; O 144: -2.55 -2.16 -0.40; Zn 52: 0.07 2.17 2.72; Zn 64: -2.70 2.34 0.33; O 98: -0.16 -2.89 2.16; O 122: 0.67 -3.57 -0.64; O 92: -1.29 -0.27 -3.50; O 139: 3.62 0.73 0.91; O 90: -1.15 2.54 -2.85", "about_this_form": ["A wider search in r²SCAN has since found a lower form at this site and charge.", "Its H is bonded as at charge +1, and metals nearby trap the two further electrons. Except in Ga-rich films with no In, such forms nearly always lie over their site's form at +1 in HSE06, even with the Fermi level at the conduction edge.", "The film doesn't go back once this defect is undone, so its changes include a lasting rearrangement."], "atoms": [{"line": "O 1s of atom 137", "is": "a hydroxyl's O", "neighbours_(and_how_many_O_each_metal_has)": "Zn at 1.96 Å (5 O), Zn at 2.08 Å (4 O); H at 0.970 Å", "from_the_defect_Å": 0.97, "in_the_perfect_film": "Ga at 1.83 Å (4 O), Ga at 1.83 Å (4 O), Zn at 1.99 Å (4 O)", "moved_from_there_Å": 2.5, "initial-state_shift_in_r²SCAN_eV": -0.46, "of_which_the_change_from_the_perfect_film_eV": -0.14, "shift_with_the_hole_eV": {"r²SCAN": 0.03, "LAK": 0.16, "HSE06": 0.0}}, {"line": "Ga 2p of atom 16", "is": "a metal with a share of the trapped electrons", "neighbours": "O at 1.87, 1.91 and 1.93 Å; nearest metal Ga at 2.49 Å", "from_the_defect_Å": 2.54, "in_the_perfect_film": "O at 1.80, 1.83, 1.86 and 1.90 Å; nearest metal Zn at 3.00 Å", "moved_from_there_Å": 1.01, "s_electrons_gained_in_r²SCAN": 0.1, "initial-state_shift_in_r²SCAN_eV": -0.06, "of_which_the_change_from_the_perfect_film_eV": 0.35, "shift_with_the_hole_eV": {"r²SCAN": -0.48, "LAK": -0.51, "HSE06": -0.54}}, {"line": "Ga 2p of atom 20", "is": "a metal with a share of the trapped electrons", "neighbours": "O at 1.86, 1.90 and 1.94 Å; nearest metal Ga at 2.49 Å", "from_the_defect_Å": 3.08, "in_the_perfect_film": "O at 1.82, 1.83, 1.87 and 1.88 Å; nearest metal Zn at 3.10 Å", "moved_from_there_Å": 0.66, "s_electrons_gained_in_r²SCAN": 0.09, "initial-state_shift_in_r²SCAN_eV": 0.01, "of_which_the_change_from_the_perfect_film_eV": 0.03, "shift_with_the_hole_eV": {"r²SCAN": -0.37, "LAK": -0.4, "HSE06": -0.42}}], "other_atoms_within_4_Å": {"columns": "the atom (and its neighbours), its distance from the defect in Å, its initial-state shift in r²SCAN, and the change in that from the perfect film, in eV", "rows": ["O 113 (GaZn3, was GaZn2) 2.04 -0.31 0.26", "O 149 (GaZn2, was Ga2Zn) 2.36 -0.52 -0.35", "Zn 59 (5 O, was 4 O) 2.58 0.36 -0.70", "Zn 65 (4 O) 2.79 0.16 -0.26", "Zn 45 (5 O, was 4 O) 2.84 -0.12 0.21", "O 81 (Ga2Zn) 3.13 -0.30 -0.05", "O 82 (Ga2Zn) 3.15 -0.26 -0.18", "Zn 70 (4 O) 3.15 0.15 0.13", "Zn 62 (5 O, was 4 O) 3.19 0.48 0.05", "Ga 32 (4 O) 3.23 -0.37 -0.16", "O 77 (GaZn2) 3.27 -0.19 0.14", "O 133 (GaZn3) 3.34 0.12 -0.32", "Ga 26 (4 O) 3.36 -0.12 -0.20", "O 144 (GaZn3) 3.36 -0.13 -0.73", "Zn 52 (4 O) 3.48 0.72 0.42", "Zn 64 (4 O) 3.58 -0.37 0.02", "O 98 (GaZn3) 3.62 0.49 0.11", "O 122 (Ga2Zn) 3.68 0.32 0.08", "O 92 (Ga2Zn2) 3.74 0.96 -0.17", "O 139 (GaZn3) 3.81 0.25 -0.17", "O 90 (Ga2Zn) 3.99 0.21 0.14"]}, "initial-state_shifts_in_r²SCAN_of_the_cell's_89_O_other_than_a_hydroxyl's": {"mean_change_from_the_perfect_film_of_the_12_within_4_Å_eV": -0.1, "greatest_eV": {"here": 0.96, "at_the_same_sites_in_the_perfect_film": 1.13}, "number_over_+0.8_eV": {"here": 2, "at_the_same_sites_in_the_perfect_film": 2}}, "rough_addition_to_the_shifts_beside_the_defect_if_it_were_alone,_with_no_background_or_free_carriers,_as_a_point_charge_in_the_film's_calculated_static_permittivity_eV": -0.25, "mean_seconds_for_one_hole_on_16_vCPUs,_with_the_last_two_starting_from_r²SCAN's_orbitals": {"the start in PBEsol": 235, "r²SCAN": 283, "LAK": 369, "HSE06": 3452}, "run_times": ["r²SCAN ground state, with core levels and field gradients, in VASP, 2 runs (162 to 163 atoms): 352 to 636 s each on 16 vCPUs (AMD EPYC).", "single points with a core hole in r²SCAN, then LAK, then HSE06, in VASP, 3 runs (163 atoms): 3,481 to 6,012 s each on 16 vCPUs (AMD EPYC).", "LAK ground state, with core levels and field gradients, in VASP (163 atoms): 483 s on 16 vCPUs (AMD EPYC).", "HSE06 ground state, with core levels and field gradients, in VASP (163 atoms): 2,305 s on 16 vCPUs (AMD EPYC)."]}